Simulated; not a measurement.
{"formula": "Ni3Cu", "space_group": "Pmmm", "property": "plasma frequency and Fermi velocity", "method": {"name": "r²SCAN", "program": "The DFT code and BoltzTraP2 26.3.1", "known_error": "In our tests on 28 metals, its plasma frequencies missed the measured ones by 13% in the median and were mostly too high, most of all in the magnets Fe and FeSn, at 1.7 and 2.6 times the measured."}, "notes": ["BoltzTraP2 interpolated the bands from 747 irreducible k-points. The sums over the Fermi surface are at 300 K, without spin–orbit coupling. The plasma frequency is Drude's, unscreened. All electrons are taken to have one mean free path λ, which isn't calculated. Correlations that make electrons heavier are left out.", "These are the figures of the magnetic order that is given, and can change much with that order.", "The remaining notes are on the crystal's structure and ground state.", "r²SCAN can give a metal moments that are too large, or that the real one lacks, and can choose the wrong order."], "caution": "The crystal's structure or ground state is in some doubt; see the notes after the results.", "structure": {"cell": {"a": 2.476, "b": 3.488, "c": 4.965}, "sites": [["Ni", "1a", 0, 0, 0], ["Ni", "2t", 0.5, 0.5, 0.2452], ["Cu", "1c", 0, 0, 0.5]], "relaxed_in": "r²SCAN", "starting_structure": "a calculated one from the Alexandria database"}, "values": {"plasma_frequency_eV": 6.24, "rms_fermi_velocity_1e5_m_per_s": 3.78, "resistivity_times_mean_free_path_1e-16_ohm_m2": 6.93, "lowest_plasma_frequency_eV": 6.08, "highest_plasma_frequency_eV": 6.51, "resistivity_times_mean_free_path_along_best_axis_1e-16_ohm_m2": 5.86, "resistivity_times_mean_free_path_along_worst_axis_1e-16_ohm_m2": 7.77, "spin_polarisation_of_current_percent": 56}, "ground_state": {"method": "r²SCAN", "program": "dft", "energy_above_hull_meV_per_atom": 44, "magnetic_order": "ferromagnetic"}, "notes_on_the_results": {"notes": ["The plasma frequency is 6.51 eV along a, 6.12 along b and 6.08 along c, with a root mean square of 6.24.", "The resistivity times λ is 5.86 × 10⁻¹⁶ Ω m² along a, 7.49 along b and 7.77 along c, with a harmonic mean of 6.93.", "The mean plasma frequency is 5.50 eV for the majority spin and 2.94 eV for the minority spin, which add in squares. In these sums the two spins have 0.16 and 0.96 states per eV and atom, with root-mean-square velocities of 8.94 and 1.92 × 10⁵ m/s. With one relaxation time, the current's spin polarisation is 56%, in favour of the majority spin.", "The remaining notes are on the crystal's structure and ground state.", "Another structure of this formula, one from Alexandria in space group R-3m, lies 18 meV per atom below the crystal."]}, "run_times": {"this_property": ["r²SCAN single point with band energies, 3 runs (4 atoms, 4,800 k-points, spin-polarised): from 18 s (bands at 320 k-points) to 20 s (bands at 747 k-points) on 16 vCPUs (AMD EPYC), summing to 57 s.", "BoltzTraP2, band interpolation and Boltzmann transport, 2 runs (4 atoms): 31 s (13 bands, 747 irreducible k-points) and 34 s (14 bands, 288 irreducible k-points) on 4 vCPUs (Intel Xeon).", "Together these used 20 vCPU-minutes."]}}